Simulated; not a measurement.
{"formula": "CrHfF6", "space_group": "I4/mmm", "property": "band gap and magnetic moments under pressure", "method": {"name": "r²SCAN+U (U = 1 eV on Cr), from cells of slightly less and more volume with the shape and atoms relaxed, at 0 K", "program": "dft", "known_error": "In our tests of r²SCAN on nine mostly stiff crystals without moments, the gap's dE/d ln V was on average 1.0 eV from the measured one and its dE/dP 7 meV per GPa, though a soft crystal's error per GPa can be many times that, and those tests say nothing of a magnet's slopes."}, "notes": ["The slopes leave out spin–orbit coupling, which can change them.", "The remaining notes are on the crystal's structure and ground state.", "In our tests on five chlorides and bromides, the gap in r²SCAN with a U was up to 1.5 eV too narrow. We have tested no fluoride, whose gap may be several eV too narrow.", "r²SCAN+U can choose the wrong magnetic order, or give one to a crystal that really has none.", "With a U, an order of the d orbitals can distort a crystal far more than it really does."], "caution": "Some of these results are doubtful; see the notes after them.", "structure": {"cell": {"a": 5.682, "c": 8.569}, "sites": [["Cr", "2a", 0, 0, 0], ["Hf", "2b", 0, 0, 0.5], ["F", "4e", 0, 0, 0.2693], ["F", "8h", 0.2495, 0.2495, 0]], "relaxed_in": "r²SCAN+U (U = 1 eV on Cr)", "starting_structure": "a guess, made by putting other elements into another crystal's structure, and relaxing or resizing it with learned potentials"}, "values": {"gap_slope_with_pressure_meV_per_GPa": -58.7, "gap_slope_with_log_volume_eV": 4.0, "least_direct_gap_slope_with_log_volume_eV": 3.66, "log_moment_slope_with_log_volume": 0.05, "hydrostatic_bulk_modulus_GPa": 68.1}, "ground_state": {"method": "r²SCAN+U", "program": "dft", "energy_above_hull_meV_per_atom": 34, "band_gap_eV": 1.79, "band_gap_with_spin_orbit_eV": 1.79, "magnetic_order": "antiferromagnetic"}, "notes_on_the_results": {"notes": ["With 2% less and more volume (steps of 0.02 in ln V), and the shape and atoms relaxed, in the same magnetic order, the pressure changes by +1.47 and −1.26 GPa, which is a bulk modulus of 68.1 GPa. Each 1% of volume changes a by 0.22% and c by 0.56%.", "The r²SCAN+U gap changes by −82 meV when squeezed and by +78 meV when stretched, so dE/d ln V is 4.00 eV and dE/dP is −58.7 meV per GPa.", "The least direct gap changes by −75 meV when squeezed and by +71 meV when stretched, so its dE/d ln V is 3.66 eV and its dE/dP is −53.7 meV per GPa.", "The integral of the spin density's size, which is 0.51 μB per atom, changes by −0.11% when squeezed and by +0.11% when stretched, so d ln m/d ln V is 0.05.", "Its elastic constants didn't settle whether the structure is mechanically stable, and these results are for it with its symmetry kept.", "The remaining notes are on the crystal's structure and ground state.", "The crystal's relaxation began in space group Fm-3m with 8 atoms in the primitive cell, and didn't keep that symmetry.", "The lowest calculated mixture of competing phases rests on the fitted energy of Cr, with which that metal's compounds are usually off by 0.1 eV for each of its atoms, and seldom by over 0.3. Alloys and other metal-rich compounds of Cr are left out in r²SCAN+U, and one of them might lower the mixture."]}, "run_times": {"this_property": ["r²SCAN+U relaxation in a fixed cell, 8 runs (16 atoms, 150 k-points, spin-polarised): from 12 s (1 step) to 24 s (4 steps) on 16 vCPUs, summing to 2.2 min.", "r²SCAN+U single point with band energies, 3 runs (16 atoms, 150 k-points, spin-polarised): from 18 s to 29 s (both of those: bands at 41 k-points) on 16 vCPUs (Intel Xeon), summing to 75 s.", "Together these used 55 vCPU-minutes."]}}